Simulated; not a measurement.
{"formula": "Ag2AuBi", "space_group": "Cmcm", "property": "band gap", "method": {"name": "HSE06, without phonons or spin–orbit coupling, but for the values that name the coupling", "program": "dft", "known_error": "In our tests HSE06 closed several narrow gaps, of up to 0.3 eV, and an optical one of 0.75 eV. A zero can also be false where the real crystal has a lower symmetry."}, "structure": {"cell": {"a": 3.369, "b": 11.188, "c": 8.927}, "sites": [["Ag", "8f", 0, 0.1381, 0.0174], ["Au", "4c", 0, 0.7219, 0.25], ["Bi", "4c", 0, 0.4594, 0.25]], "relaxed_in": "r²SCAN", "starting_structure": "a calculated one from the Alexandria database"}, "values": {"band_gap_eV": 0.0, "band_gap_with_spin_orbit_eV": 0.0}, "ground_state": {"method": "r²SCAN", "program": "dft", "energy_above_hull_meV_per_atom": 124, "band_gap_eV": 0.0, "band_gap_with_spin_orbit_eV": 0.0, "magnetic_order": "none"}, "notes_on_the_results": {"notes": ["When HSE06 is made self-consistent with spin–orbit coupling, there is still no gap."]}, "run_times": {"this_property": ["HSE06 single point with band energies (8 atoms, 96 k-points, bands at 10 k-points): 27 s on 16 vCPUs (AMD EPYC).", "r²SCAN+SOC single point with band energies (8 atoms, 160 k-points, with a search for the band edges over many further k-points): 32 s on 16 vCPUs (AMD EPYC).", "HSE06+SOC single point with band energies (8 atoms, 96 k-points, bands at 4 k-points): 3.6 min on 32 vCPUs (Intel Xeon).", "Together these used 2.2 vCPU-hours."]}}